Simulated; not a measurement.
{"formula": "AgAu3Zn5", "space_group": "P6_3/mcm", "property": "orbital make-up of the electronic states", "method": {"name": "r²SCAN, with Löwdin's projections of the states", "program": "our DFT code", "known_error": "In our tests on 61 crystals, our DFT code and VASP agreed within 0.05 eV on a centre and 1 point on a share nine times in ten, but another choice of orbitals often changes a share by 10 to 60% of itself, and typically moves a centre by 0.1 eV, or by 0.3 for an early metal's d and 0.7 for a metal's p."}, "notes": ["Our DFT code projects the states on free atoms' orbitals, made orthogonal by Löwdin's method, and our own script averages over energy, so counts and shares are approximate.", "A shell's centre is the mean energy of the middle 80% of its filled states, over all its element's atoms, and its marks are the means around their 10% and 90% points. Its count includes its share of the bonds, so a formally empty shell has one too.", "In our tests against measurement (in arXiv:1505.05245 and arXiv:2007.11150), r²SCAN put the d states of Zn and Cd 1.6 to 3.2 eV too high.", "Energies are from the Fermi level, and states are counted down to −12 eV, or −17 for Zn 3d. A shell may have gaps between its marks, so its centre is a mean and needn't be a level. Weight in a distant band can pull a mark far out, and the centre too.", "Densities of states are of both spins, and are converged to about 5%, except beside narrow peaks and in dips. Those at the Fermi level are averaged over about 0.1 eV, so beside a steep edge they take in its tail.", "These states are calculated without spin–orbit coupling, which would split Au 5d."], "caution": "Some of these results are doubtful; see the notes after them.", "values": {"filled_shells": {"Ag 4d": {"electrons_per_atom": 9.9, "centre_eV": -5.34, "lower_mark_eV": -7.0, "upper_mark_eV": -4.1}, "Au 5d": {"electrons_per_atom": 9.8, "centre_eV": -5.21, "lower_mark_eV": -7.2, "upper_mark_eV": -4.0}, "Zn 3d": {"electrons_per_atom": 10.0, "centre_eV": -7.86, "lower_mark_eV": -8.3, "upper_mark_eV": -6.9}}, "states_at_the_fermi_level_per_eV_per_atom": 0.18, "mean_states_per_eV_per_atom_in_ranges_from_the_fermi_level": {"−1.5 to 0 eV": 0.25, "−0.3 to 0 eV": 0.21, "0 to 0.3 eV": 0.16, "0 to 1.5 eV": 0.21}, "shares_at_the_fermi_level_percent": {"Au 5d": 7, "Ag 4d": 1, "Zn 3d": 1, "the rest": 90}, "states_at_the_fermi_level_per_eV_per_atom_of_its_element": {"Ag 4d": 0.025, "Au 5d": 0.038, "Zn 3d": 0.004}}, "structure": {"cell": {"a": 7.746, "c": 5.424}, "sites": [["Ag", "2b", 0, 0, 0], ["Au", "6g", 0.3638, 0, 0.25], ["Zn", "4d", "1/3", "2/3", 0], ["Zn", "6g", 0.6937, 0, 0.25]], "relaxed_in": "r²SCAN", "starting_structure": "a calculated one from the Alexandria database"}, "ground_state": {"method": "r²SCAN", "program": "our DFT code", "energy_above_hull_meV_per_atom": 10, "magnetic_order": "none"}, "notes_on_the_results": {"notes": ["Within 1.5 eV of the Fermi level the density of states, per eV and atom and averaged over about 0.1 eV, is highest (0.29) at −1.05 eV. Within 1.5 eV of the Fermi level it is lowest (0.15) at +0.15 eV.", "The rest of the states lies in shells that aren't named, such as most elements' outer s, or in no orbital, as between the atoms. At the Fermi level it is so large that the named shells are a poor description. Most metals' empty p shells aren't projected on, so their neighbours' counts and shares take in part of that weight."]}, "run_times": {"this_property": ["Our DFT code, r²SCAN single point with density of states (18 atoms, 252 k-points, 1,200-point k-mesh for the density of states): 31 s on 16 vCPUs (AMD EPYC)."]}}